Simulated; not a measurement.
{"formula": "Mg2TiO4", "space_group": "Fd-3m", "property": "point defect", "of": {"defect": "Nb on Ti's site"}, "method": {"name": "r²SCAN supercell at one k-point, searched from several starting structures in PBEsol, relaxed in VASP, given its energies by single points in our DFT code, corrected for its size, and set against HSE06's band edges", "program": "VASP 6.6.1 for the supercells' structures, with our DFT code for their energies, our DFT code for the band edges and the permittivity, and pydefect 0.10.1 for the correction", "known_error": "Twenty donors' levels were 0.15 eV from measured ones on average, but the seven deeper than 0.1 eV were 0.4 off and the worst 1.4; formation energies were 0.5 eV off for Schottky and Frenkel pairs, nearly all in halides, and a like calculation of neutral oxygen vacancies was 0.8 eV off. All those tests but the oxygen vacancies' had VASP's energies for the supercells, and not our DFT code's. The cells weren't relaxed again in our DFT code, which would usually change the energies only slightly. A capture's relaxation and emission peak are more sensitive to that."}, "notes": ["Charges from +1 to −1 were calculated, in a supercell of 84 atoms whose images lie 10.3 Å apart. There, at one mean-value k-point, away from Γ, VASP relaxed eleven defect structures with PBEsol, and then, with r²SCAN, the best at each charge that the defect held. A relaxation stops, often at its first step in the second functional, once it is predicted to gain under 4 meV more in the first or 8 meV in the second, and that gain is counted. One that runs out of steps may have up to 50 meV left. The size correction (after Kumagai and Oba) uses a static permittivity of 9.6.", "Where Nb has a partly filled d or f shell, its levels are less sure, since r²SCAN misplaces such a shell.", "The remaining notes are on the crystal's structure and ground state.", "In a wide-gap oxide of Ti, V, Nb, Ta, Mo or W, the gap in r²SCAN is typically 0 to 15% below the measured edge of absorption, by our tests."], "caution": "Some of these results are doubtful; see the notes after them.", "values": {"host_band_gap_eV": 6.3, "stable_charges": [1, 0, -1], "transition_levels": [{"charges": "+1/0", "above_valence_band_eV": 5.14, "below_conduction_band_eV": 1.16}, {"charges": "0/-1", "above_valence_band_eV": 5.87, "below_conduction_band_eV": 0.43}], "formation_energy_with_fermi_level_at_valence_band_top_eV": {"+1": -3.84, "0": 1.3, "-1": 7.16}, "formation_energy_with_fermi_level_in_mid_gap_eV": -0.69, "growth_for_these_energies": {"favours_the_defect": "most", "chemical_potentials_from_elements_at_0_K_eV": {"Nb": -0.71, "Ti": -2.33}, "in_equilibrium_with": ["solid MgO from the Materials Project", "solid MgTiO₃ from the Materials Project", "solid MgNb₂O₄ from our own calculations", "solid Mg₄Nb₂O₉ from the Materials Project"]}, "unpaired_electrons": {"+1": 0, "0": 1, "-1": 2}, "capture_of_a_carrier": {"charge_before": 0, "captures": "hole", "zero_phonon_line_eV": 5.14, "relaxation_energy_eV": null, "mean_phonon_energy_meV": null, "huang_rhys_factor": null, "classical_barrier_to_nonradiative_capture_eV": null, "emission_peak_if_radiative_eV": null, "emission_width_at_300_K_eV": null}}, "structure": {"origin_choice": 2, "cell": {"a": 8.378}, "sites": [["Mg", "16c", 0, 0, 0], ["Ti", "8b", 0.375, 0.375, 0.375], ["O", "32e", 0.2482, 0.2482, 0.2482]], "relaxed_in": "r²SCAN", "starting_structure": "a calculated one from the Open Quantum Materials Database"}, "ground_state": {"method": "r²SCAN", "program": "our DFT code", "energy_above_hull_meV_per_atom": 0, "magnetic_order": "none"}, "notes_on_the_results": {"notes": ["Aligned by the mean electrostatic potential, HSE06's valence-band top lies 0.76 eV below r²SCAN's, and its conduction-band bottom 0.56 eV above r²SCAN's, whose gap is 4.97 eV with the supercell's settings. Unless it is said below, a deep level stays put while those edges move, so its depth changes by that edge's shift.", "The formation energies and levels are from single points in our DFT code with r²SCAN, at the same k-point, on the structures that VASP relaxed: the perfect cell's and the defect's at charges of +1, 0 and −1. The elements' energies are our DFT code's too, as the chemical potentials are. The structures, the spins, the orbitals that decide which states count and the relaxation that follows a capture are VASP's. So are r²SCAN's own gap and band edges above, and the energy by which the perfect crystal traps a carrier, which therefore compares only roughly with the energies here.", "At a charge of +1, it has 4 O at 1.88 Å, where Ti had 4 O at 1.84 Å. At a charge of 0, with one unpaired electron and 89% of the atoms' spin on one Nb, it has 4 O at 1.97 Å, where Ti had 4 O at 1.84 Å. At a charge of −1, with two unpaired electrons and 76% of the atoms' spin on one Nb, it has 4 O at 2.03 Å, where Ti had 4 O at 1.84 Å.", "At a charge of 0 the defect can capture a hole from the valence-band top, which frees 5.14 eV. The energy that the atoms then give to phonons is too sensitive to the small forces that were left on the initial structure, so it isn't given, and nor is what follows from it. Any error in HSE06's gap passes into these energies. Transitions within Nb's own d or f shells weren't calculated. The hole is taken from its band's edge, though by this method it first traps itself in this crystal, by 0.57 eV, which would lower the zero-phonon line by as much.", "O₂ is taken as no richer than at 1000 K and 1 bar, and all else is at 0 K. With the Fermi level less than 3.84 eV above the valence-band top its energy is below zero, so it would form until it had pushed the Fermi level back.", "The level (0/−1) lies inside r²SCAN's own conduction band, and would leave the gap if it moved with that edge to HSE06's. By this method, the last electron at a charge of −1 is bound hardly more deeply, if at all, than one that traps itself in the perfect crystal, which gains 1.04 eV with its self-interaction avoided. So it may belong or pass to the host, and that charge may not be stable. Each charge's spin was chosen at a k-point that splits degenerate levels, and in PBEsol unless another came close there, so a higher one may be the true one. Only the nearest neighbours are listed, so longer bonds may be left out. In such a compound of Ti, HSE06's gap may be too wide as well as too narrow, and the levels' depths err with it. The edges' error also passes into the formation energies of charged states, and of those with a shallow or localised carrier."]}, "run_times": {"this_property": ["Our DFT code, r²SCAN single point (14 atoms, 4×4×4 k-mesh): 5 s on 4 vCPUs (AMD EPYC).", "Our DFT code, HSE06 single point with band energies (14 atoms, 4×4×4 k-mesh, bands at 1 k-point): 31 s on 16 vCPUs (AMD EPYC).", "Our DFT code, r²SCAN single point with band energies (14 atoms, 5×5×5 k-mesh, bands at 4 k-points): 9 s on 4 vCPUs (AMD EPYC).", "Our DFT code, r²SCAN DFPT Γ-point phonons, permittivity and Born charges with their ground state (14 atoms, 4×4×4 k-mesh, further k-points of its own for the field's response): 22 s on 16 vCPUs (AMD EPYC).", "pydefect, finite-size charge corrections, 13 runs: 1 to 3 s each on 4 vCPUs (AMD EPYC), summing to 32 s.", "Our DFT code, r²SCAN single point, 4 runs (84 atoms, 1 k-point): from 24 s (charged cell) to 3.1 min (spin-polarised, charged cell) on 4 vCPUs (Intel Xeon), summing to 5.6 min.", "Its runs, timed or not, include those on the perfect crystal, and any on an element, but not those behind its hull of competing phases."]}}